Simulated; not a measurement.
{"material": "VNi₃ on Si(111)", "family": "metallic compounds on silicon and germanium", "design": {"semiconductor": "Si", "face": "(111)", "contact": "VNi3"}, "name": "VNi₃ on Si(111)", "semiconductor": "Si", "semiconductor_face": "(111)", "contact": "VNi3", "contact_structure": "relaxed from COD 1537762", "contact_space_group": "I4/mmm", "spin": "none, so any magnetic order is left out", "terminating_element": null, "segregated_element": null, "method": "Periodic cells of alternating semiconductor and contact, each with two interfaces and its own orientation of the contact, which takes the strain. The learned potential PET-MAD chose each cell's endings and arrangement. Our DFT code then relaxed all but the semiconductor's middle in r²SCAN (PAW, 480 eV). A barrier joins r²SCAN's Fermi level to the bulk's HSE06 band edges through the electrostatic potential in that middle, with spin–orbit coupling in the valence edge. It and the interface energy are means of the cell's two interfaces. The interface energy is against the bulk semiconductor and the strained contact, whose strain energy is the learned potential's, at the chemical potentials given, which are in the middle of any range that is left free, and against the pure element for any added atoms. That with no reservoir has each cell at the potentials that favour it least, of those that the two crystals allow. A relaxation has settled once its forces are under 0.12 eV/Å and the next step promises under 0.03 eV, or once they are under 0.35 eV/Å and two steps have gained under 0.03 eV.", "check_against_measurements": {"summary": "This method failed its comparison with measurements on such contacts. Against published barriers of 12 compound contacts on Si and Ge, half of them sputtered nitrides and most with one reading, it was 0.30 eV off (root mean square). The difference between two contacts was 0.36 eV off, which is worse than the 0.26 eV of predicting none, and had the right sign in only 7 of 18 pairs that differ by 0.2 eV or more. Three of the nitrides, including the worst miss, had an amorphous layer at the interface, which the calculation lacks, but it fails without them too. SiGe and interface energies are unchecked. So these values are this method's, and aren't known to be a real contact's.", "properties": {}}, "notes": ["every interface is clean and at 0 K; the search lets the outer 3 to 4 Å of each crystal mix, which for a reactive metal can take up most or all of the contact, as that may be only 11 Å thick", "the search is short and can miss the lowest arrangement, and the barriers have no image lowering or band bending", "the k-mesh is shifted to leave out the zone's centre, so states at a band's very edge aren't sampled; a negative barrier means that the Fermi level lies in the band, and its size is rough", "VASP supplied the band edges' small steps from the k-mesh to the true extrema, and the spin–orbit shift"], "caution": "Some of these results are doubtful; see the notes after them.", "electron_barrier_eV": 0.51, "hole_barrier_eV": 0.61, "hse06_band_gap_eV": 1.12, "interface_energy_J_per_m2": -0.35, "interface_energy_with_no_reservoir_J_per_m2": -0.1, "values_are": "means over the cells", "cells_without_a_result": 0, "barrier_standard_error_eV": 0.08, "barrier_standard_error_is": "from the 0.14 eV by which such a contact's cells usually scatter", "chemical_potentials_against_the_elements_eV": {"Si": 0.0, "V": -0.45, "Ni": -0.15}, "cells": [{"contact_face": "(101)", "contact_strains_percent": [-3.1, -4.5], "area_angstrom2": 51.3, "formula": "Ni50Si68V12", "electron_barrier_eV": 0.56, "hole_barrier_eV": 0.55, "interface_energy_J_per_m2": -0.76, "rough_electron_barriers_at_the_semiconductors_upper_and_lower_faces_from_the_field_in_its_middle_eV": [0.46, 0.67], "k_mesh": [4, 4, 1], "largest_force_eV_per_angstrom": 0.056, "relaxation_settled": true, "thickest_mixed_layer_angstrom": 2.4, "contact_atoms": 62, "contact_atoms_over_3.6_angstrom_from_the_semiconductors": 21, "structure_from_the_learned_potential": {"lattice_angstrom": [[0.0, 6.662, 0.0], [-7.693, 0.0, 0.0], [1.228, -1.432, 37.787]], "species": ["Ni", "Ni", "Ni", "Ni", "V", "V", "V", "V", "Ni", "Ni", "Ni", "Ni", "Ni", "Si", "Ni", "Ni", "Si", "Ni", "Si", "Ni", "Si", "Ni", "Ni", "Ni", "Ni", "Si", "Si", "Si", "Si", "Si", "Si", "Si", "Si", "Si", "Si", "Si", "Si", "Si", "Si", "Si", "Si", "Si", "Si", "Si", "Si", "Si", "Si", "Si", "Si", "Si", "Si", "Si", "Si", "Si", "Si", "Si", "Si", "Si", "Si", "Si", "Si", "Si", "Si", "Si", "Si", "Si", "Si", "Si", "Si", "Si", "Si", "Si", "Si", "Si", "Si", "Si", "Si", "Si", "Si", "Si", "Si", "Si", "Si", "Si", "Ni", "Ni", "Ni", "Ni", "Si", "Ni", "Si", "Si", "Si", "Si", "Ni", "Ni", "Ni", "Ni", "Ni", "Ni", "Ni", "Ni", "V", "V", "V", "V", "Ni", "Ni", "Ni", "Ni", "Ni", "Ni", "Ni", "Ni", "Ni", "Ni", "Ni", "Ni", "V", "V", "V", "V", "Ni", "Ni", "Ni", "Ni", "Ni", "Ni", "Ni", "Ni"], "cartesian_positions_angstrom": [[-2.094, 3.301, -15.883], [-2.077, 6.646, -15.868], [-5.93, 4.994, -15.872], [-5.942, 1.609, -15.845], [-4.441, 3.293, -15.188], [-0.524, 4.902, -15.057], [-4.422, 6.646, -15.014], [-0.538, 1.704, -15.013], [-2.813, 4.968, -14.269], [-6.73, 3.315, -14.234], [-2.819, 1.67, -14.238], [-6.782, 6.608, -14.161], [-5.107, 4.905, -13.482], [-1.327, 6.571, -13.441], [-5.209, 1.696, -13.336], [-1.268, 3.388, -13.132], [-3.519, 3.316, -12.856], [-3.598, 6.68, -12.676], [-7.266, 2.194, -12.219], [-7.129, 4.813, -12.109], [-5.705, 6.599, -11.889], [-1.68, 1.333, -11.63], [-1.826, 5.384, -11.54], [-4.203, 4.678, -11.185], [-4.116, 2.088, -11.097], [-0.121, 6.582, -10.673], [-5.949, 3.412, -10.634], [-2.208, 3.36, -10.627], [-3.294, 0.049, -10.425], [-7.669, 6.664, -8.304], [-5.826, 3.342, -8.276], [-1.932, 3.336, -8.266], [-3.798, 0.007, -8.167], [-5.762, 1.118, -7.486], [-3.867, 4.419, -7.465], [-0.029, 4.46, -7.464], [-1.871, 1.128, -7.445], [-5.77, 1.11, -5.104], [0.0, 4.442, -5.104], [-1.923, 1.11, -5.104], [-3.846, 4.442, -5.104], [-3.846, 2.221, -4.318], [-5.77, 5.552, -4.318], [0.0, 2.221, -4.318], [-1.923, 5.552, -4.318], [-3.846, 2.221, -1.963], [-5.77, 5.552, -1.963], [0.0, 2.221, -1.963], [-1.923, 5.552, -1.963], [-1.923, 3.331, -1.178], [-3.846, 6.662, -1.178], [-5.77, 3.331, -1.178], [0.0, 6.662, -1.178], [-1.923, 3.331, 1.178], [-3.846, 6.662, 1.178], [-5.77, 3.331, 1.178], [0.0, 6.662, 1.178], [0.0, 4.442, 1.963], [-1.923, 1.11, 1.963], [-3.846, 4.442, 1.963], [-5.77, 1.11, 1.963], [0.0, 4.442, 4.318], [-1.923, 1.11, 4.318], [-3.846, 4.442, 4.318], [-5.77, 1.11, 4.318], [-5.77, 5.552, 5.104], [0.0, 2.221, 5.104], [-1.923, 5.552, 5.104], [-3.846, 2.221, 5.104], [-7.696, 2.205, 7.44], [-3.812, 2.213, 7.454], [-1.948, 5.546, 7.461], [-5.798, 5.576, 7.496], [-5.755, 3.312, 8.157], [-3.85, 0.009, 8.269], [-1.894, 3.328, 8.267], [-0.067, 0.01, 8.283], [-5.758, 3.198, 10.462], [-3.7, 0.181, 10.611], [-1.576, 3.152, 10.619], [-0.441, 0.128, 10.616], [-5.941, 0.322, 11.628], [-4.407, 4.729, 11.632], [-7.474, 4.547, 11.618], [-7.4, 2.172, 11.685], [-2.056, 5.278, 11.706], [-2.074, 1.285, 11.78], [-4.482, 2.04, 12.01], [-2.664, 3.374, 12.823], [-6.005, 5.296, 13.132], [-0.923, 1.752, 13.787], [-0.878, 5.307, 13.794], [-4.872, 0.401, 13.88], [-4.931, 3.415, 13.892], [-3.324, 5.265, 14.099], [-7.15, 3.442, 14.265], [-3.228, 1.807, 14.33], [-7.073, 0.279, 14.575], [-1.705, 3.585, 15.21], [-1.679, 0.16, 15.365], [-5.458, 5.174, 15.455], [-5.487, 1.91, 15.493], [-0.068, 5.176, 16.23], [-0.106, 1.911, 16.238], [-3.892, 3.56, 16.257], [-3.921, 0.179, 16.254], [-2.413, 1.882, 16.981], [-2.395, 5.19, 17.022], [-6.264, 0.208, 17.049], [-6.257, 3.544, 17.076], [-0.87, 0.213, 17.821], [-4.705, 1.873, 17.849], [-0.872, 3.534, 17.83], [-4.706, 5.205, 17.848], [-3.157, 0.209, 18.656], [-7.012, 1.87, 18.672], [-3.159, 3.534, 18.666], [-7.02, 5.208, 18.669], [-5.486, 0.197, 19.476], [-1.637, 1.87, 19.474], [-5.49, 3.548, 19.484], [-1.63, 5.207, 19.461], [-3.955, 5.208, 20.278], [-0.105, 0.212, 20.29], [-3.953, 1.868, 20.27], [-0.106, 3.536, 20.282], [-2.4, 0.183, 21.101], [-6.238, 1.866, 21.101], [-2.395, 3.566, 21.101], [-6.262, 5.21, 21.111]]}, "structure_relaxed_in_r2scan": {"lattice_angstrom": [[0.0, 6.662, 0.0], [-7.693, 0.0, 0.0], [1.224, -1.418, 37.794]], "species": ["Ni", "Ni", "Ni", "Ni", "V", "V", "V", "V", "Ni", "Ni", "Ni", "Ni", "Ni", "Si", "Ni", "Ni", "Si", "Ni", "Si", "Ni", "Si", "Ni", "Ni", "Ni", "Ni", "Si", "Si", "Si", "Si", "Si", "Si", "Si", "Si", "Si", "Si", "Si", "Si", "Si", "Si", "Si", "Si", "Si", "Si", "Si", "Si", "Si", "Si", "Si", "Si", "Si", "Si", "Si", "Si", "Si", "Si", "Si", "Si", "Si", "Si", "Si", "Si", "Si", "Si", "Si", "Si", "Si", "Si", "Si", "Si", "Si", "Si", "Si", "Si", "Si", "Si", "Si", "Si", "Si", "Si", "Si", "Si", "Si", "Si", "Si", "Ni", "Ni", "Ni", "Ni", "Si", "Ni", "Si", "Si", "Si", "Si", "Ni", "Ni", "Ni", "Ni", "Ni", "Ni", "Ni", "Ni", "V", "V", "V", "V", "Ni", "Ni", "Ni", "Ni", "Ni", "Ni", "Ni", "Ni", "Ni", "Ni", "Ni", "Ni", "V", "V", "V", "V", "Ni", "Ni", "Ni", "Ni", "Ni", "Ni", "Ni", "Ni"], "cartesian_positions_angstrom": [[-2.099, 3.293, -15.875], [-2.083, 6.631, -15.853], [-5.937, 4.983, -15.856], [-5.947, 1.6, -15.835], [-4.455, 3.284, -15.186], [-0.526, 4.892, -15.043], [-4.434, 6.634, -14.994], [-0.548, 1.692, -15.003], [-2.847, 4.945, -14.267], [-6.748, 3.296, -14.234], [-2.845, 1.663, -14.246], [-6.809, 6.607, -14.178], [-5.136, 4.888, -13.452], [-1.371, 6.552, -13.442], [-5.246, 1.682, -13.289], [-1.312, 3.369, -13.154], [-3.562, 3.285, -12.842], [-3.618, 6.674, -12.659], [-7.3, 2.213, -12.2], [-7.206, 4.8, -12.134], [-5.716, 6.55, -11.875], [-1.678, 1.319, -11.64], [-1.808, 5.41, -11.527], [-4.152, 4.662, -11.172], [-4.082, 2.105, -11.05], [-0.106, 6.601, -10.663], [-5.934, 3.425, -10.675], [-2.162, 3.363, -10.638], [-3.306, 0.042, -10.416], [-7.665, 6.672, -8.294], [-5.804, 3.35, -8.292], [-1.913, 3.341, -8.274], [-3.802, 0.02, -8.155], [-5.763, 1.132, -7.482], [-3.854, 4.423, -7.473], [-0.012, 4.461, -7.465], [-1.866, 1.134, -7.444], [-5.77, 1.11, -5.104], [0.0, 4.442, -5.104], [-1.923, 1.11, -5.104], [-3.846, 4.442, -5.104], [-3.846, 2.221, -4.318], [-5.77, 5.552, -4.318], [0.0, 2.221, -4.318], [-1.923, 5.552, -4.318], [-3.846, 2.221, -1.963], [-5.77, 5.552, -1.963], [0.0, 2.221, -1.963], [-1.923, 5.552, -1.963], [-1.923, 3.331, -1.178], [-3.846, 6.662, -1.178], [-5.77, 3.331, -1.178], [0.0, 6.662, -1.178], [-1.923, 3.331, 1.178], [-3.846, 6.662, 1.178], [-5.77, 3.331, 1.178], [0.0, 6.662, 1.178], [0.0, 4.442, 1.963], [-1.923, 1.11, 1.963], [-3.846, 4.442, 1.963], [-5.77, 1.11, 1.963], [0.0, 4.442, 4.318], [-1.923, 1.11, 4.318], [-3.846, 4.442, 4.318], [-5.77, 1.11, 4.318], [-5.77, 5.552, 5.104], [0.0, 2.221, 5.104], [-1.923, 5.552, 5.104], [-3.846, 2.221, 5.104], [-7.699, 2.2, 7.441], [-3.814, 2.203, 7.452], [-1.943, 5.544, 7.464], [-5.796, 5.567, 7.502], [-5.758, 3.299, 8.166], [-3.845, 0.001, 8.276], [-1.9, 3.32, 8.271], [-0.062, 0.004, 8.293], [-5.726, 3.199, 10.474], [-3.684, 0.195, 10.616], [-1.577, 3.152, 10.622], [-0.405, 0.119, 10.634], [-5.903, 0.302, 11.613], [-4.418, 4.765, 11.621], [-7.46, 4.547, 11.611], [-7.385, 2.16, 11.688], [-2.037, 5.285, 11.708], [-2.053, 1.291, 11.792], [-4.459, 2.02, 12.0], [-2.692, 3.378, 12.803], [-6.011, 5.293, 13.159], [-0.906, 1.752, 13.78], [-0.844, 5.292, 13.789], [-4.87, 0.412, 13.844], [-4.934, 3.412, 13.852], [-3.33, 5.255, 14.105], [-7.141, 3.423, 14.275], [-3.229, 1.817, 14.332], [-7.074, 0.278, 14.603], [-1.708, 3.592, 15.184], [-1.692, 0.16, 15.335], [-5.457, 5.171, 15.464], [-5.488, 1.914, 15.476], [-0.079, 5.178, 16.244], [-0.114, 1.922, 16.244], [-3.907, 3.558, 16.263], [-3.934, 0.178, 16.25], [-2.417, 1.884, 16.941], [-2.402, 5.189, 16.978], [-6.266, 0.214, 17.039], [-6.257, 3.54, 17.058], [-0.874, 0.218, 17.814], [-4.7, 1.875, 17.848], [-0.878, 3.535, 17.838], [-4.701, 5.202, 17.85], [-3.155, 0.213, 18.655], [-7.013, 1.873, 18.675], [-3.16, 3.534, 18.67], [-7.02, 5.215, 18.674], [-5.482, 0.203, 19.482], [-1.638, 1.871, 19.486], [-5.492, 3.546, 19.493], [-1.634, 5.21, 19.451], [-3.967, 5.208, 20.281], [-0.112, 0.206, 20.287], [-3.958, 1.871, 20.27], [-0.112, 3.545, 20.284], [-2.406, 0.176, 21.101], [-6.247, 1.863, 21.099], [-2.405, 3.577, 21.102], [-6.261, 5.215, 21.12]]}}, {"contact_face": "(103)", "contact_strains_percent": [2.5, -1.0], "area_angstrom2": 89.7, "formula": "Ni85Si119V24", "electron_barrier_eV": 0.6, "hole_barrier_eV": 0.52, "interface_energy_J_per_m2": 0.0, "k_mesh": [4, 2, 1], "largest_force_eV_per_angstrom": 0.079, "relaxation_settled": true, "thickest_mixed_layer_angstrom": 2.5, "contact_atoms": 109, "contact_atoms_over_3.6_angstrom_from_the_semiconductors": 58, "structure_from_the_learned_potential": {"lattice_angstrom": [[0.0, 6.662, 0.0], [-13.463, -3.331, 0.0], [2.713, 0.376, 38.905]], "species": ["Ni", "Ni", "Ni", "Ni", "Ni", "Ni", "Ni", "Ni", "Ni", "Ni", "Ni", "Ni", "V", "V", "V", "V", "Ni", "Ni", "Ni", "Ni", "Ni", "Ni", "Ni", "Ni", "Ni", "Ni", "Si", "Ni", "Ni", "Si", "Si", "Si", "Si", "Si", "Si", "Si", "Si", "Si", "Si", "Si", "Ni", "Si", "Si", "Si", "Si", "Si", "Si", "Si", "Si", "Si", "Si", "Si", "Si", "Si", "Si", "Si", "Si", "Si", "Si", "Si", "Si", "Si", "Si", "Si", "Si", "Si", "Si", "Si", "Si", "Si", "Si", "Si", "Si", "Si", "Si", "Si", "Si", "Si", "Si", "Si", "Si", "Si", "Si", "Si", "Si", "Si", "Si", "Si", "Si", "Si", "Si", "Si", "Si", "Si", "Si", "Si", "Si", "Si", "Si", "Si", "Si", "Si", "Si", "Si", "Si", "Si", "Si", "Si", "Si", "Si", "Si", "Si", "Si", "Si", "Si", "Si", "Si", "Si", "Si", "Si", "Si", "Si", "Si", "Si", "Si", "Si", "Si", "Si", "Si", "Si", "Si", "Si", "Si", "Si", "Si", "Si", "Si", "Si", "Si", "Ni", "Si", "Si", "Si", "Si", "Si", "Si", "Ni", "Ni", "Si", "Si", "Ni", "Ni", "Ni", "Ni", "Ni", "Ni", "Ni", "Ni", "Si", "Ni", "V", "V", "V", "V", "Ni", "Ni", "Ni", "Ni", "Ni", "Ni", "Ni", "Ni", "Ni", "Ni", "Ni", "Ni", "V", "V", "V", "V", "Ni", "Ni", "Ni", "Ni", "Ni", "Ni", "Ni", "Ni", "Ni", "Ni", "Ni", "Ni", "V", "V", "V", "V", "Ni", "Ni", "Ni", "Ni", "Ni", "Ni", "Ni", "Ni", "Ni", "Ni", "Ni", "Ni", "V", "V", "V", "V", "Ni", "Ni", "Ni", "Ni", "Ni", "Ni", "Ni", "Ni", "Ni", "Ni", "Ni", "Ni", "V", "V", "V", "V"], "cartesian_positions_angstrom": [[-12.115, 1.369, -14.821], [-2.051, 5.542, -14.78], [-8.725, 0.517, -14.745], [-5.391, -0.3, -14.738], [-1.426, 1.282, -14.266], [-11.458, 3.75, -14.261], [-4.731, 2.102, -14.224], [-8.072, 2.92, -14.217], [-0.753, 3.711, -13.872], [-10.8, -0.506, -13.846], [-4.081, 4.564, -13.81], [-7.439, -1.308, -13.793], [-0.143, 6.113, -13.405], [-10.14, 1.906, -13.39], [-3.455, 0.256, -13.333], [-6.769, 1.06, -13.3], [-12.926, -1.523, -12.889], [-2.783, 2.712, -12.824], [-6.116, 3.512, -12.787], [-9.518, 4.269, -12.731], [-12.257, 0.973, -12.44], [-8.966, 0.042, -12.116], [-2.14, 5.122, -12.022], [-5.544, -0.682, -11.994], [-11.693, 3.286, -11.759], [-8.169, 2.376, -11.713], [-0.804, 3.168, -11.658], [-1.546, 0.841, -11.67], [-4.794, 1.682, -11.65], [-11.021, -1.113, -11.634], [-4.227, 4.073, -11.6], [-7.618, 4.788, -11.59], [-10.531, 1.248, -10.893], [-0.134, 5.516, -10.851], [-3.579, -0.09, -10.718], [-7.127, 0.509, -10.7], [-9.778, 3.454, -10.49], [-6.305, 2.994, -10.479], [-2.806, 2.457, -10.444], [-13.09, -2.092, -10.389], [-12.413, 0.078, -10.223], [-0.038, 4.418, -7.559], [-2.042, 3.233, -8.297], [-7.607, 0.095, -8.348], [-3.806, -0.058, -8.322], [0.007, 0.033, -8.294], [-5.847, 3.332, -8.214], [-11.506, 0.022, -8.209], [-9.617, 3.433, -8.174], [-9.561, 1.166, -7.487], [-3.889, 4.417, -7.476], [-5.707, 1.107, -7.457], [-7.695, 4.549, -7.462], [-1.93, 1.057, -7.443], [-11.552, -2.193, -7.411], [-7.693, 4.442, -5.104], [-3.846, 4.442, -5.104], [-5.77, 1.11, -5.104], [0.0, 4.442, -5.104], [-1.923, 1.11, -5.104], [-9.616, 1.11, -5.104], [-11.539, -2.221, -5.104], [-5.77, -1.11, -4.318], [-1.923, 5.552, -4.318], [-3.846, 2.221, -4.318], [-11.539, 2.221, -4.318], [0.0, 2.221, -4.318], [-7.693, 2.221, -4.318], [-9.616, -1.11, -4.318], [-5.77, -1.11, -1.963], [-1.923, 5.552, -1.963], [-3.846, 2.221, -1.963], [-11.539, 2.221, -1.963], [0.0, 2.221, -1.963], [-7.693, 2.221, -1.963], [-9.616, -1.11, -1.963], [-3.846, 0.0, -1.178], [0.0, 6.662, -1.178], [-1.923, 3.331, -1.178], [-9.616, 3.331, -1.178], [-11.539, 0.0, -1.178], [-5.77, 3.331, -1.178], [-7.693, 0.0, -1.178], [-3.846, 0.0, 1.178], [0.0, 6.662, 1.178], [-1.923, 3.331, 1.178], [-9.616, 3.331, 1.178], [-11.539, 0.0, 1.178], [-5.77, 3.331, 1.178], [-7.693, 0.0, 1.178], [-1.923, 1.11, 1.963], [-11.539, -2.221, 1.963], [0.0, 4.442, 1.963], [-7.693, 4.442, 1.963], [-9.616, 1.11, 1.963], [-3.846, 4.442, 1.963], [-5.77, 1.11, 1.963], [-1.923, 1.11, 4.318], [-11.539, -2.221, 4.318], [0.0, 4.442, 4.318], [-7.693, 4.442, 4.318], [-9.616, 1.11, 4.318], [-3.846, 4.442, 4.318], [-5.77, 1.11, 4.318], [0.0, 2.221, 5.104], [-9.616, -1.11, 5.104], [-11.539, 2.221, 5.104], [-5.77, -1.11, 5.104], [-7.693, 2.221, 5.104], [-1.923, 5.552, 5.104], [-3.846, 2.221, 5.104], [-7.72, 2.232, 7.439], [-3.849, 2.19, 7.438], [-9.629, -1.096, 7.46], [-13.442, -1.139, 7.46], [-5.776, -1.113, 7.471], [-11.562, 2.24, 7.483], [-1.936, 5.554, 7.489], [-1.911, 3.297, 8.163], [-5.772, 3.296, 8.19], [-7.706, 0.025, 8.225], [-11.547, 0.02, 8.256], [-9.63, 3.351, 8.262], [-3.864, -0.003, 8.307], [-0.022, 6.654, 8.359], [-1.911, 3.272, 10.472], [-5.749, 3.263, 10.523], [-7.731, 0.066, 10.571], [-11.548, 0.105, 10.609], [-9.604, 3.395, 10.626], [-3.897, 0.008, 10.69], [-13.449, -3.188, 10.77], [-7.602, 4.485, 11.231], [-3.817, 4.363, 11.229], [-9.629, 1.195, 11.429], [-0.094, 4.355, 11.492], [-11.451, -2.076, 11.53], [-5.842, 1.09, 11.516], [-2.074, 1.204, 11.645], [-0.841, 6.197, 12.768], [-0.089, 2.894, 13.403], [-3.575, 3.574, 13.414], [-6.906, 4.628, 13.444], [-10.243, -1.452, 13.54], [-9.718, 1.166, 13.818], [-6.084, 0.347, 13.836], [-2.124, 1.81, 13.958], [-12.328, -2.294, 14.056], [-2.802, -0.454, 14.086], [-12.801, 2.031, 14.177], [-5.757, 2.71, 14.267], [-8.769, 3.526, 14.369], [-8.274, -0.588, 14.617], [-4.908, 5.096, 14.603], [-1.59, 4.244, 14.624], [-11.64, 0.067, 14.725], [-4.282, 0.874, 15.191], [-10.904, 2.535, 15.229], [-7.681, 1.631, 15.315], [-0.886, -0.001, 15.299], [-3.638, 3.191, 15.831], [-0.266, 2.371, 15.851], [-6.949, 4.14, 15.912], [-10.328, -1.803, 15.932], [-6.351, -0.167, 16.256], [-9.685, 0.63, 16.289], [-2.99, 5.625, 16.298], [-13.072, 1.442, 16.336], [-2.343, 1.386, 16.677], [-12.395, -2.799, 16.707], [-5.74, 2.205, 16.74], [-8.987, 3.001, 16.794], [-5.023, 4.624, 17.248], [-1.688, 3.781, 17.239], [-8.394, -1.207, 17.278], [-11.777, -0.396, 17.268], [-1.039, 6.191, 17.746], [-4.388, 0.371, 17.73], [-7.756, 1.157, 17.857], [-11.117, 2.019, 17.753], [-0.387, 1.938, 18.227], [-3.746, 2.778, 18.232], [-7.086, 3.616, 18.285], [-10.464, -2.23, 18.274], [-13.195, 1.028, 18.739], [-3.092, 5.198, 18.73], [-6.429, -0.645, 18.727], [-9.831, 0.189, 18.734], [-12.543, 3.436, 19.206], [-2.45, 0.941, 19.197], [-5.79, 1.761, 19.229], [-9.169, 2.597, 19.248], [-1.799, 3.356, 19.706], [-5.142, 4.171, 19.733], [-8.509, -1.655, 19.736], [-11.908, -0.817, 19.728], [-1.15, 5.776, 20.201], [-4.498, -0.066, 20.204], [-7.858, 0.756, 20.226], [-11.245, 1.605, 20.199], [-0.507, 1.519, 20.689], [-3.848, 2.343, 20.702], [-7.205, 3.165, 20.715], [-10.594, 4.015, 20.706], [-13.321, 0.599, 21.178], [-3.206, 4.752, 21.184], [-6.556, -1.089, 21.194], [-9.939, -0.243, 21.185], [-2.566, 0.51, 21.675], [-5.895, 1.33, 21.687], [-9.288, 2.172, 21.675], [-12.67, 3.02, 21.662], [-1.916, 2.925, 22.182], [-5.255, 3.744, 22.197], [-8.629, -2.082, 22.182], [-12.021, -1.231, 22.174], [-1.275, 5.34, 22.652], [-4.611, -0.51, 22.668], [-7.966, 0.323, 22.658], [-11.371, 1.182, 22.635], [-0.632, 1.085, 23.158], [-3.96, 1.905, 23.186], [-7.313, 2.733, 23.157], [-10.718, 3.593, 23.146], [-3.311, 4.333, 23.636], [-6.665, -1.519, 23.642], [-10.056, -0.653, 23.602], [-13.448, 0.184, 23.605]]}, "structure_relaxed_in_r2scan": {"lattice_angstrom": [[0.0, 6.662, 0.0], [-13.463, -3.331, 0.0], [2.72, 0.397, 38.924]], "species": ["Ni", "Ni", "Ni", "Ni", "Ni", "Ni", "Ni", "Ni", "Ni", "Ni", "Ni", "Ni", "V", "V", "V", "V", "Ni", "Ni", "Ni", "Ni", "Ni", "Ni", "Ni", "Ni", "Ni", "Ni", "Si", "Ni", "Ni", "Si", "Si", "Si", "Si", "Si", "Si", "Si", "Si", "Si", "Si", "Si", "Ni", "Si", "Si", "Si", "Si", "Si", "Si", "Si", "Si", "Si", "Si", "Si", "Si", "Si", "Si", "Si", "Si", "Si", "Si", "Si", "Si", "Si", "Si", "Si", "Si", "Si", "Si", "Si", "Si", "Si", "Si", "Si", "Si", "Si", "Si", "Si", "Si", "Si", "Si", "Si", "Si", "Si", "Si", "Si", "Si", "Si", "Si", "Si", "Si", "Si", "Si", "Si", "Si", "Si", "Si", "Si", "Si", "Si", "Si", "Si", "Si", "Si", "Si", "Si", "Si", "Si", "Si", "Si", "Si", "Si", "Si", "Si", "Si", "Si", "Si", "Si", "Si", "Si", "Si", "Si", "Si", "Si", "Si", "Si", "Si", "Si", "Si", "Si", "Si", "Si", "Si", "Si", "Si", "Si", "Si", "Si", "Si", "Si", "Si", "Ni", "Si", "Si", "Si", "Si", "Si", "Si", "Ni", "Ni", "Si", "Si", "Ni", "Ni", "Ni", "Ni", "Ni", "Ni", "Ni", "Ni", "Si", "Ni", "V", "V", "V", "V", "Ni", "Ni", "Ni", "Ni", "Ni", "Ni", "Ni", "Ni", "Ni", "Ni", "Ni", "Ni", "V", "V", "V", "V", "Ni", "Ni", "Ni", "Ni", "Ni", "Ni", "Ni", "Ni", "Ni", "Ni", "Ni", "Ni", "V", "V", "V", "V", "Ni", "Ni", "Ni", "Ni", "Ni", "Ni", "Ni", "Ni", "Ni", "Ni", "Ni", "Ni", "V", "V", "V", "V", "Ni", "Ni", "Ni", "Ni", "Ni", "Ni", "Ni", "Ni", "Ni", "Ni", "Ni", "Ni", "V", "V", "V", "V"], "cartesian_positions_angstrom": [[-12.105, 1.362, -14.832], [-2.051, 5.528, -14.787], [-8.719, 0.514, -14.748], [-5.394, -0.307, -14.748], [-1.438, 1.266, -14.287], [-11.462, 3.735, -14.281], [-4.734, 2.091, -14.241], [-8.067, 2.919, -14.233], [-0.748, 3.691, -13.885], [-10.802, -0.534, -13.87], [-4.085, 4.545, -13.835], [-7.446, -1.318, -13.816], [-0.141, 6.09, -13.432], [-10.138, 1.887, -13.41], [-3.457, 0.244, -13.358], [-6.757, 1.07, -13.313], [-12.942, -1.555, -12.904], [-2.781, 2.704, -12.841], [-6.106, 3.502, -12.783], [-9.531, 4.24, -12.732], [-12.232, 0.929, -12.468], [-8.987, 0.024, -12.115], [-2.134, 5.075, -11.979], [-5.569, -0.68, -11.972], [-11.71, 3.28, -11.798], [-8.171, 2.377, -11.705], [-0.792, 3.138, -11.67], [-1.559, 0.826, -11.685], [-4.737, 1.685, -11.627], [-11.029, -1.132, -11.647], [-4.229, 4.096, -11.611], [-7.623, 4.782, -11.61], [-10.554, 1.224, -10.864], [-0.089, 5.451, -10.895], [-3.574, -0.114, -10.715], [-7.181, 0.491, -10.692], [-9.82, 3.42, -10.495], [-6.305, 2.948, -10.492], [-2.784, 2.474, -10.455], [-13.115, -2.148, -10.383], [-12.411, 0.033, -10.241], [-0.04, 4.455, -7.536], [-2.021, 3.26, -8.303], [-7.613, 0.103, -8.344], [-3.795, -0.041, -8.325], [0.035, 0.07, -8.266], [-5.843, 3.346, -8.232], [-11.514, 0.066, -8.216], [-9.626, 3.451, -8.182], [-9.568, 1.183, -7.487], [-3.882, 4.426, -7.481], [-5.705, 1.117, -7.461], [-7.696, 4.548, -7.465], [-1.915, 1.081, -7.442], [-11.543, -2.149, -7.399], [-7.693, 4.442, -5.104], [-3.846, 4.442, -5.104], [-5.77, 1.11, -5.104], [0.0, 4.442, -5.104], [-1.923, 1.11, -5.104], [-9.616, 1.11, -5.104], [-11.539, -2.221, -5.104], [-5.77, -1.11, -4.318], [-1.923, 5.552, -4.318], [-3.846, 2.221, -4.318], [-11.539, 2.221, -4.318], [0.0, 2.221, -4.318], [-7.693, 2.221, -4.318], [-9.616, -1.11, -4.318], [-5.77, -1.11, -1.963], [-1.923, 5.552, -1.963], [-3.846, 2.221, -1.963], [-11.539, 2.221, -1.963], [0.0, 2.221, -1.963], [-7.693, 2.221, -1.963], [-9.616, -1.11, -1.963], [-3.846, 0.0, -1.178], [0.0, 6.662, -1.178], [-1.923, 3.331, -1.178], [-9.616, 3.331, -1.178], [-11.539, 0.0, -1.178], [-5.77, 3.331, -1.178], [-7.693, 0.0, -1.178], [-3.846, 0.0, 1.178], [0.0, 6.662, 1.178], [-1.923, 3.331, 1.178], [-9.616, 3.331, 1.178], [-11.539, 0.0, 1.178], [-5.77, 3.331, 1.178], [-7.693, 0.0, 1.178], [-1.923, 1.11, 1.963], [-11.539, -2.221, 1.963], [0.0, 4.442, 1.963], [-7.693, 4.442, 1.963], [-9.616, 1.11, 1.963], [-3.846, 4.442, 1.963], [-5.77, 1.11, 1.963], [-1.923, 1.11, 4.318], [-11.539, -2.221, 4.318], [0.0, 4.442, 4.318], [-7.693, 4.442, 4.318], [-9.616, 1.11, 4.318], [-3.846, 4.442, 4.318], [-5.77, 1.11, 4.318], [0.0, 2.221, 5.104], [-9.616, -1.11, 5.104], [-11.539, 2.221, 5.104], [-5.77, -1.11, 5.104], [-7.693, 2.221, 5.104], [-1.923, 5.552, 5.104], [-3.846, 2.221, 5.104], [-7.713, 2.225, 7.44], [-3.843, 2.186, 7.437], [-9.627, -1.105, 7.458], [-13.443, -1.142, 7.459], [-5.775, -1.119, 7.474], [-11.562, 2.238, 7.48], [-1.936, 5.555, 7.486], [-1.909, 3.298, 8.16], [-5.766, 3.288, 8.188], [-7.707, 0.012, 8.222], [-11.545, 0.014, 8.239], [-9.624, 3.34, 8.254], [-3.864, -0.011, 8.299], [-0.025, 6.648, 8.356], [-1.89, 3.273, 10.476], [-5.737, 3.251, 10.523], [-7.733, 0.05, 10.569], [-11.534, 0.104, 10.584], [-9.594, 3.388, 10.616], [-3.876, 0.004, 10.687], [-13.442, -3.178, 10.77], [-7.594, 4.468, 11.239], [-3.804, 4.361, 11.23], [-9.629, 1.186, 11.42], [-0.062, 4.358, 11.489], [-11.429, -2.071, 11.508], [-5.838, 1.068, 11.492], [-2.049, 1.194, 11.625], [-0.83, 6.2, 12.787], [-0.11, 2.911, 13.404], [-3.552, 3.603, 13.422], [-6.902, 4.664, 13.446], [-10.256, -1.429, 13.532], [-9.752, 1.126, 13.794], [-6.08, 0.35, 13.828], [-2.133, 1.823, 13.969], [-12.354, -2.286, 14.072], [-2.801, -0.45, 14.07], [-12.796, 2.01, 14.167], [-5.741, 2.734, 14.284], [-8.777, 3.555, 14.388], [-8.258, -0.556, 14.617], [-4.896, 5.123, 14.589], [-1.61, 4.254, 14.64], [-11.652, 0.064, 14.731], [-4.262, 0.879, 15.194], [-10.905, 2.549, 15.223], [-7.693, 1.644, 15.305], [-0.888, 0.006, 15.285], [-3.655, 3.179, 15.848], [-0.266, 2.376, 15.857], [-6.942, 4.141, 15.926], [-10.336, -1.816, 15.937], [-6.351, -0.162, 16.262], [-9.689, 0.631, 16.292], [-2.985, 5.634, 16.301], [-13.077, 1.446, 16.337], [-2.34, 1.371, 16.687], [-12.409, -2.814, 16.714], [-5.75, 2.202, 16.743], [-8.978, 3.0, 16.794], [-5.021, 4.63, 17.242], [-1.698, 3.769, 17.229], [-8.401, -1.21, 17.273], [-11.78, -0.41, 17.263], [-1.036, 6.184, 17.753], [-4.388, 0.373, 17.735], [-7.765, 1.149, 17.86], [-11.12, 2.015, 17.753], [-0.387, 1.934, 18.22], [-3.751, 2.779, 18.232], [-7.088, 3.618, 18.285], [-10.466, -2.24, 18.273], [-13.198, 1.019, 18.739], [-3.085, 5.196, 18.737], [-6.427, -0.65, 18.728], [-9.838, 0.181, 18.742], [-12.545, 3.435, 19.21], [-2.45, 0.941, 19.197], [-5.795, 1.759, 19.23], [-9.173, 2.589, 19.247], [-1.8, 3.358, 19.712], [-5.141, 4.173, 19.739], [-8.513, -1.657, 19.739], [-11.904, -0.819, 19.734], [-1.146, 5.779, 20.2], [-4.494, -0.064, 20.199], [-7.859, 0.755, 20.219], [-11.244, 1.606, 20.198], [-0.505, 1.521, 20.696], [-3.851, 2.344, 20.708], [-7.208, 3.162, 20.718], [-10.591, 4.014, 20.711], [-13.321, 0.6, 21.179], [-3.206, 4.755, 21.185], [-6.555, -1.089, 21.194], [-9.939, -0.241, 21.189], [-2.562, 0.513, 21.672], [-5.896, 1.332, 21.682], [-9.285, 2.174, 21.666], [-12.671, 3.017, 21.664], [-1.913, 2.935, 22.187], [-5.248, 3.751, 22.197], [-8.621, -2.076, 22.186], [-12.016, -1.226, 22.177], [-1.274, 5.35, 22.647], [-4.612, -0.498, 22.662], [-7.958, 0.334, 22.656], [-11.365, 1.193, 22.635], [-0.625, 1.095, 23.169], [-3.957, 1.915, 23.196], [-7.304, 2.742, 23.171], [-10.708, 3.599, 23.152], [-3.312, 4.343, 23.633], [-6.652, -1.506, 23.634], [-10.056, -0.649, 23.596], [-13.439, 0.192, 23.6]]}}, {"contact_face": "(103)", "contact_strains_percent": [2.4, -5.6], "area_angstrom2": 64.1, "formula": "Ni58Si90V15", "electron_barrier_eV": 0.36, "hole_barrier_eV": 0.76, "interface_energy_J_per_m2": -0.29, "k_mesh": [4, 4, 1], "largest_force_eV_per_angstrom": 0.091, "relaxation_settled": true, "thickest_mixed_layer_angstrom": 2.3, "contact_atoms": 73, "contact_atoms_over_3.6_angstrom_from_the_semiconductors": 29, "structure_from_the_learned_potential": {"lattice_angstrom": [[0.0, 6.662, 0.0], [-9.616, -3.331, 0.0], [1.656, -0.89, 38.827]], "species": ["Ni", "Ni", "Ni", "Ni", "Ni", "Ni", "Ni", "Ni", "V", "V", "V", "Ni", "Ni", "Ni", "Ni", "Si", "Si", "Ni", "Si", "Si", "Si", "Ni", "Ni", "Ni", "Ni", "Ni", "Ni", "Si", "Si", "Si", "Si", "Ni", "Si", "Si", "Si", "Si", "Si", "Si", "Si", "Si", "Si", "Si", "Si", "Si", "Si", "Si", "Si", "Si", "Si", "Si", "Si", "Si", "Si", "Si", "Si", "Si", "Si", "Si", "Si", "Si", "Si", "Si", "Si", "Si", "Si", "Si", "Si", "Si", "Si", "Si", "Si", "Si", "Si", "Si", "Si", "Si", "Si", "Si", "Si", "Si", "Si", "Si", "Si", "Si", "Si", "Si", "Si", "Si", "Si", "Si", "Si", "Si", "Si", "Si", "Si", "Si", "Si", "Si", "Si", "Si", "Si", "Si", "Si", "Si", "Si", "Si", "Si", "Si", "Ni", "Ni", "Ni", "Ni", "Ni", "Si", "Si", "Si", "Ni", "Ni", "Si", "Si", "Ni", "Ni", "Ni", "Ni", "V", "V", "V", "Ni", "Ni", "Ni", "Ni", "Ni", "Ni", "Ni", "Ni", "Ni", "V", "V", "V", "Ni", "Ni", "Ni", "Ni", "Ni", "Ni", "Ni", "Ni", "Ni", "V", "V", "V", "Ni", "Ni", "Ni", "Ni", "Ni", "Ni", "Ni", "Ni", "Ni", "V", "V", "V"], "cartesian_positions_angstrom": [[-4.011, 1.783, -16.808], [-7.261, 2.641, -16.743], [-1.97, 0.561, -16.338], [-3.603, 4.264, -16.288], [-6.275, -1.687, -16.24], [-0.149, 2.36, -16.493], [-5.994, 0.762, -15.978], [-9.194, 1.285, -16.046], [-9.375, -3.124, -15.767], [-2.014, 2.781, -15.31], [-5.429, 2.986, -15.292], [-3.946, -0.215, -15.097], [-1.713, 5.186, -14.89], [-7.8, -0.418, -14.941], [-7.598, 1.904, -14.186], [-1.908, 0.617, -13.954], [-3.698, 4.303, -13.913], [-5.748, -1.407, -13.671], [0.076, 4.046, -13.92], [-5.651, 0.803, -13.748], [-7.577, -2.542, -14.193], [0.008, 1.835, -13.687], [-3.693, 1.988, -13.658], [-3.703, -0.338, -12.671], [-5.822, 2.886, -12.76], [-9.677, 2.785, -12.981], [-1.806, 3.453, -12.81], [-7.751, 2.094, -11.837], [-5.706, -0.954, -11.432], [-1.88, 5.577, -11.551], [-0.095, 2.354, -11.466], [-7.702, -2.189, -11.819], [-3.881, 2.34, -11.43], [-3.797, 0.18, -10.504], [-7.722, 0.066, -10.629], [0.019, 0.126, -10.686], [-5.84, 3.525, -10.566], [-1.996, 3.46, -10.501], [-3.818, -0.024, -8.199], [-7.69, -0.001, -8.274], [-9.588, 3.306, -8.314], [-5.797, 3.307, -8.244], [-1.911, 3.324, -8.187], [-5.768, 1.089, -7.464], [-7.703, -2.221, -7.471], [-1.883, 1.083, -7.464], [-3.86, 4.412, -7.455], [-9.594, 1.113, -7.461], [-7.693, -2.221, -5.104], [-3.846, 4.442, -5.104], [-5.77, 1.11, -5.104], [0.0, 4.442, -5.104], [-1.923, 1.11, -5.104], [-5.77, -1.11, -4.318], [-1.923, 5.552, -4.318], [-3.846, 2.221, -4.318], [-7.693, 2.221, -4.318], [0.0, 2.221, -4.318], [-5.77, -1.11, -1.963], [-1.923, 5.552, -1.963], [-3.846, 2.221, -1.963], [-7.693, 2.221, -1.963], [0.0, 2.221, -1.963], [-3.846, 0.0, -1.178], [0.0, 6.662, -1.178], [-1.923, 3.331, -1.178], [-5.77, 3.331, -1.178], [-7.693, 0.0, -1.178], [-3.846, 0.0, 1.178], [0.0, 6.662, 1.178], [-1.923, 3.331, 1.178], [-5.77, 3.331, 1.178], [-7.693, 0.0, 1.178], [-1.923, 1.11, 1.963], [-7.693, -2.221, 1.963], [0.0, 4.442, 1.963], [-3.846, 4.442, 1.963], [-5.77, 1.11, 1.963], [-1.923, 1.11, 4.318], [-7.693, -2.221, 4.318], [0.0, 4.442, 4.318], [-3.846, 4.442, 4.318], [-5.77, 1.11, 4.318], [0.0, 2.221, 5.104], [-5.77, -1.11, 5.104], [-7.693, 2.221, 5.104], [-1.923, 5.552, 5.104], [-3.846, 2.221, 5.104], [-0.028, 2.191, 7.432], [-7.724, 2.235, 7.463], [-5.738, -1.145, 7.476], [-1.937, 5.568, 7.463], [-3.854, 2.221, 7.488], [-7.696, -0.03, 8.095], [-1.908, 3.35, 8.221], [-5.797, 3.297, 8.3], [-0.034, 0.001, 8.294], [-3.846, 0.007, 8.316], [-7.774, -0.01, 10.38], [-1.786, 3.425, 10.551], [-5.778, 3.332, 10.681], [-0.061, 0.055, 10.67], [-3.696, 0.115, 10.699], [-3.772, 4.326, 11.412], [-9.51, 1.182, 11.477], [-5.848, 1.041, 11.344], [-7.776, -2.223, 11.499], [-1.834, 1.327, 11.597], [-7.472, -0.149, 12.58], [-4.632, -0.596, 12.643], [-6.868, 2.665, 12.78], [-3.975, 1.781, 12.68], [-9.033, 1.89, 13.742], [-3.219, 3.657, 13.71], [0.001, 3.077, 13.642], [-6.366, -1.867, 13.74], [-8.58, -2.271, 13.826], [-1.721, 1.687, 13.877], [-5.855, 0.823, 14.02], [-2.598, -0.482, 13.99], [-5.2, 2.985, 14.568], [-1.416, 4.375, 14.841], [-7.756, -0.031, 14.988], [-4.549, -1.218, 14.979], [-7.32, 2.468, 15.401], [-0.615, 0.049, 15.426], [-3.792, 1.22, 15.442], [-0.15, 2.382, 15.901], [-3.297, 3.512, 16.039], [-6.594, -1.991, 16.017], [-9.162, 1.436, 16.376], [-5.894, 0.414, 16.394], [-2.659, -0.771, 16.428], [-5.334, 2.717, 16.983], [-8.525, -2.842, 17.016], [-2.058, 1.563, 16.967], [-7.904, -0.48, 17.457], [-1.441, 3.919, 17.478], [-4.71, -1.593, 17.438], [-7.309, 1.871, 17.954], [-0.826, -0.368, 17.94], [-4.063, 0.754, 17.91], [-6.669, 4.223, 18.493], [-0.228, 1.996, 18.484], [-3.448, 3.109, 18.433], [-6.047, -0.091, 18.919], [-9.235, 1.024, 18.977], [-2.842, 5.491, 18.873], [-8.57, 3.359, 19.65], [-2.246, 1.211, 19.434], [-5.424, 2.242, 19.419], [-8.003, -0.947, 19.999], [-1.636, 3.583, 19.968], [-4.739, 4.622, 19.92], [-7.375, 1.351, 20.513], [-0.998, 5.955, 20.308], [-4.199, 0.365, 20.433], [-6.61, 3.624, 20.966], [-0.45, 1.704, 20.971], [-3.626, 2.683, 20.923], [-9.437, 0.714, 21.444], [-2.91, 5.22, 21.375], [-6.076, -0.73, 21.391]]}, "structure_relaxed_in_r2scan": {"lattice_angstrom": [[0.0, 6.662, 0.0], [-9.616, -3.331, 0.0], [1.666, -0.878, 38.829]], "species": ["Ni", "Ni", "Ni", "Ni", "Ni", "Ni", "Ni", "Ni", "V", "V", "V", "Ni", "Ni", "Ni", "Ni", "Si", "Si", "Ni", "Si", "Si", "Si", "Ni", "Ni", "Ni", "Ni", "Ni", "Ni", "Si", "Si", "Si", "Si", "Ni", "Si", "Si", "Si", "Si", "Si", "Si", "Si", "Si", "Si", "Si", "Si", "Si", "Si", "Si", "Si", "Si", "Si", "Si", "Si", "Si", "Si", "Si", "Si", "Si", "Si", "Si", "Si", "Si", "Si", "Si", "Si", "Si", "Si", "Si", "Si", "Si", "Si", "Si", "Si", "Si", "Si", "Si", "Si", "Si", "Si", "Si", "Si", "Si", "Si", "Si", "Si", "Si", "Si", "Si", "Si", "Si", "Si", "Si", "Si", "Si", "Si", "Si", "Si", "Si", "Si", "Si", "Si", "Si", "Si", "Si", "Si", "Si", "Si", "Si", "Si", "Si", "Ni", "Ni", "Ni", "Ni", "Ni", "Si", "Si", "Si", "Ni", "Ni", "Si", "Si", "Ni", "Ni", "Ni", "Ni", "V", "V", "V", "Ni", "Ni", "Ni", "Ni", "Ni", "Ni", "Ni", "Ni", "Ni", "V", "V", "V", "Ni", "Ni", "Ni", "Ni", "Ni", "Ni", "Ni", "Ni", "Ni", "V", "V", "V", "Ni", "Ni", "Ni", "Ni", "Ni", "Ni", "Ni", "Ni", "Ni", "V", "V", "V"], "cartesian_positions_angstrom": [[-4.02, 1.793, -16.772], [-7.26, 2.612, -16.773], [-1.969, 0.574, -16.293], [-3.637, 4.262, -16.247], [-6.328, -1.695, -16.242], [-0.121, 2.373, -16.498], [-5.991, 0.737, -15.984], [-9.219, 1.301, -16.031], [-9.357, -3.111, -15.776], [-1.951, 2.832, -15.316], [-5.499, 3.003, -15.302], [-3.95, -0.251, -15.087], [-1.722, 5.206, -14.862], [-7.823, -0.403, -14.932], [-7.588, 1.935, -14.205], [-1.881, 0.634, -13.945], [-3.726, 4.284, -13.909], [-5.761, -1.385, -13.681], [0.067, 4.092, -13.883], [-5.668, 0.806, -13.755], [-7.624, -2.505, -14.088], [-0.015, 1.894, -13.661], [-3.693, 1.953, -13.724], [-3.68, -0.366, -12.678], [-5.791, 2.889, -12.768], [-9.655, 2.834, -12.972], [-1.848, 3.434, -12.768], [-7.74, 2.116, -11.838], [-5.709, -0.944, -11.426], [-1.87, 5.591, -11.536], [-0.103, 2.347, -11.428], [-7.706, -2.192, -11.76], [-3.868, 2.325, -11.475], [-3.811, 0.183, -10.514], [-7.738, 0.077, -10.637], [0.006, 0.125, -10.659], [-5.782, 3.546, -10.576], [-2.007, 3.473, -10.491], [-3.821, -0.026, -8.202], [-7.687, -0.001, -8.283], [-9.585, 3.293, -8.297], [-5.786, 3.298, -8.255], [-1.917, 3.313, -8.18], [-5.767, 1.085, -7.464], [-7.694, -2.227, -7.478], [-1.882, 1.073, -7.465], [-3.861, 4.409, -7.456], [-9.592, 1.098, -7.458], [-7.693, -2.221, -5.104], [-3.846, 4.442, -5.104], [-5.77, 1.11, -5.104], [0.0, 4.442, -5.104], [-1.923, 1.11, -5.104], [-5.77, -1.11, -4.318], [-1.923, 5.552, -4.318], [-3.846, 2.221, -4.318], [-7.693, 2.221, -4.318], [0.0, 2.221, -4.318], [-5.77, -1.11, -1.963], [-1.923, 5.552, -1.963], [-3.846, 2.221, -1.963], [-7.693, 2.221, -1.963], [0.0, 2.221, -1.963], [-3.846, 0.0, -1.178], [0.0, 6.662, -1.178], [-1.923, 3.331, -1.178], [-5.77, 3.331, -1.178], [-7.693, 0.0, -1.178], [-3.846, 0.0, 1.178], [0.0, 6.662, 1.178], [-1.923, 3.331, 1.178], [-5.77, 3.331, 1.178], [-7.693, 0.0, 1.178], [-1.923, 1.11, 1.963], [-7.693, -2.221, 1.963], [0.0, 4.442, 1.963], [-3.846, 4.442, 1.963], [-5.77, 1.11, 1.963], [-1.923, 1.11, 4.318], [-7.693, -2.221, 4.318], [0.0, 4.442, 4.318], [-3.846, 4.442, 4.318], [-5.77, 1.11, 4.318], [0.0, 2.221, 5.104], [-5.77, -1.11, 5.104], [-7.693, 2.221, 5.104], [-1.923, 5.552, 5.104], [-3.846, 2.221, 5.104], [-0.033, 2.194, 7.428], [-7.722, 2.241, 7.464], [-5.74, -1.145, 7.477], [-1.94, 5.575, 7.46], [-3.853, 2.226, 7.499], [-7.701, -0.03, 8.07], [-1.904, 3.36, 8.224], [-5.798, 3.298, 8.311], [-0.035, 0.003, 8.284], [-3.85, 0.008, 8.323], [-7.728, -0.023, 10.348], [-1.737, 3.444, 10.555], [-5.77, 3.331, 10.702], [-0.051, 0.07, 10.661], [-3.68, 0.116, 10.711], [-3.745, 4.314, 11.41], [-9.436, 1.202, 11.453], [-5.846, 1.021, 11.3], [-7.769, -2.209, 11.483], [-1.822, 1.344, 11.587], [-7.523, -0.135, 12.561], [-4.576, -0.586, 12.662], [-6.866, 2.675, 12.767], [-4.006, 1.824, 12.639], [-9.051, 1.872, 13.764], [-3.223, 3.665, 13.706], [-0.018, 3.048, 13.627], [-6.377, -1.861, 13.724], [-8.588, -2.28, 13.845], [-1.729, 1.631, 13.873], [-5.865, 0.835, 13.962], [-2.573, -0.543, 14.01], [-5.201, 2.988, 14.561], [-1.414, 4.33, 14.866], [-7.757, -0.014, 14.965], [-4.551, -1.204, 14.987], [-7.325, 2.449, 15.389], [-0.599, 0.022, 15.435], [-3.79, 1.202, 15.414], [-0.118, 2.365, 15.909], [-3.297, 3.492, 16.038], [-6.603, -1.981, 16.007], [-9.161, 1.416, 16.394], [-5.888, 0.42, 16.366], [-2.656, -0.799, 16.436], [-5.349, 2.713, 16.973], [-8.52, -2.855, 16.993], [-2.052, 1.559, 16.932], [-7.899, -0.476, 17.46], [-1.442, 3.916, 17.492], [-4.712, -1.604, 17.448], [-7.31, 1.869, 17.954], [-0.822, -0.379, 17.944], [-4.057, 0.748, 17.887], [-6.678, 4.232, 18.487], [-0.229, 1.98, 18.477], [-3.45, 3.1, 18.419], [-6.041, -0.08, 18.913], [-9.24, 1.03, 18.981], [-2.834, 5.493, 18.878], [-8.568, 3.368, 19.662], [-2.239, 1.212, 19.428], [-5.416, 2.242, 19.41], [-8.009, -0.937, 19.992], [-1.629, 3.58, 19.957], [-4.737, 4.625, 19.925], [-7.382, 1.36, 20.512], [-0.998, 5.989, 20.344], [-4.181, 0.367, 20.425], [-6.611, 3.612, 20.957], [-0.447, 1.723, 20.994], [-3.627, 2.689, 20.916], [-9.452, 0.763, 21.456], [-2.902, 5.208, 21.39], [-6.09, -0.731, 21.382]]}}], "notes_on_the_results": {"notes": ["in all of its cells the two crystals have mixed, so the interface isn't abrupt: the barrier there is that of the mixed layer found, and not of the contact's own crystal and face, and the interface energy includes the heat of that reaction, as far as this thin cell and short search let it go", "the search could add or remove atoms at the chemical potentials given, as if from a reservoir, and the interface energy includes what that gained; had the two crystals been their only source, with pure elements left over, the same cells would give −0.10 J/m², or less if those elements reacted in turn"]}, "run_times": ["structure search with the learned potential PET-MAD, 8 runs (130 to 228 atoms): 689 to 2,359 s each on 16 vCPUs (AMD EPYC, Intel Xeon).", "r²SCAN relaxation in our DFT code, 3 runs (130 to 228 atoms): 147 to 381 s each on 16 vCPUs (AMD EPYC, Intel Xeon).", "r²SCAN single point in our DFT code (130 atoms): 943 s on 16 vCPUs (Intel Xeon).", "r²SCAN single point in our DFT code, 2 runs (163 to 228 atoms): 259 to 289 s each on 16 vCPUs (AMD EPYC, Intel Xeon)."]}